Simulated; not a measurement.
{"series": "Core levels after adsorption of H on the metals, nitrides and oxides that meet in selective deposition", "what_changes": "the surface", "about": "These values are gathered from the members' own records, and the series may have further members that aren't given here. A pair of members is compared in the methods that have both. The methods disagree on it if two put it in opposite orders, each by more than any stated margin, and it's otherwise too close to tell if one is within that margin. Signs are counted likewise. A percentage is null where the mean size is within the margin. Agreement between methods doesn't show that they're right.", "quantities": [{"quantity": "shift from the substrate's own line, of a surface atom that the species has changed, in eV", "methods_and_checks": ["Plane-wave PAW DFT in VASP 6.6.1, as the difference of total energies with and without a core hole, corrected on a surface for the hole's periodic images. Each functional takes the same structure, which r²SCAN+rVV10 in our DFT code relaxed, mostly from a learned potential's proposal. Each element's binding energies are tied to one measured line, so the functionals' agreement on their size shows little, and it's their changes between members that test them. The runs have a frozen core, and on our test molecules r²SCAN's 2p shifts of Al, Si, P and S were on average 6 to 7% larger than all-electron PySCF's, by up to 0.6 eV, and some metals' were off by as large a share or more. A small shift whose initial- and final-state parts nearly cancel can be off by a larger one. A member with unlike atoms of an element gives the sort that its note names. Unless the quantity names an element, that atom can be of another element from one member to the next, as the one that binds comes first. Outside metals each face has its own zero, its vacuum level, so a change of binding energy between faces includes that of their potentials, and spectra wouldn't show it as it stands. Members can differ in their site and coverage, and their own records have the known errors."], "members": [{"member": "bare Cu(111)", "note": "2p3/2 of surface Cu bonded to H and 9 Cu", "r²SCAN": -0.11, "RPBE": -0.1, "PBEsol": -0.1}, {"member": "bare Co(0001)", "note": "2p3/2 of surface Co bonded to H and 9 Co; its own record has a doubt", "r²SCAN": -0.08, "RPBE": -0.14, "PBEsol": -0.16}, {"member": "bare Ru(0001)", "note": "3d5/2 of surface Ru bonded to H and 9 Ru", "r²SCAN": -0.31, "RPBE": -0.31, "PBEsol": -0.3}, {"member": "Ru(0001), with a quarter layer of O in hcp hollows (2×2)", "note": "3d5/2 of surface Ru bonded to H, O and 9 Ru", "r²SCAN": 0.08, "RPBE": 0.06, "PBEsol": 0.06}, {"member": "bare Mo(110)", "note": "3d5/2 of surface Mo bonded to H and 10 Mo", "r²SCAN": -0.15, "RPBE": -0.17, "PBEsol": -0.17}, {"member": "Mo(110), with half a layer of O in threefold hollows (2×1)", "note": "3d5/2 of surface Mo bonded to H, 2 O and 10 Mo", "r²SCAN": 0.43, "RPBE": 0.37, "PBEsol": 0.36}, {"member": "bare W(110)", "note": "4f7/2 of surface W bonded to H and 10 W; its sort is unchecked against measurements", "r²SCAN": -0.16, "RPBE": -0.16, "PBEsol": -0.15}, {"member": "bare TiN(100)", "note": "2p3/2 of surface Ti bonded to H and 5 N; its sort is unchecked against measurements", "r²SCAN": 0.28, "RPBE": 0.18, "PBEsol": 0.13}, {"member": "Si(100)-(2×1), with one H on each dimer atom", "note": "2p3/2 of surface Si bonded to 2 H and 2 Si; its sort is unchecked against measurements", "r²SCAN": 0.44, "HSE06": 0.41, "PBEsol": 0.33}], "agreement": {"margin": 0.1, "all methods": {"on_each_member's_sign": {"agree": 6, "disagree": 0, "too_close_to_tell": 3}, "on_each_pair's_order": {"agree": 28, "disagree": 0, "too_close_to_tell": 8}}, "PBEsol against r²SCAN": {"on_each_member's_sign": {"agree": 6, "disagree": 0, "too_close_to_tell": 3}, "on_each_pair's_order": {"agree": 28, "disagree": 0, "too_close_to_tell": 8}, "mean_difference": -0.0467, "mean_absolute_difference_as_percent_of_the_mean_size": 23.5, "mean_absolute_difference_in_changes_between_members_as_percent_of_their_mean_size": 21.1}, "RPBE against r²SCAN": {"on_each_member's_sign": {"agree": 5, "disagree": 0, "too_close_to_tell": 3}, "on_each_pair's_order": {"agree": 22, "disagree": 0, "too_close_to_tell": 6}, "mean_difference": -0.0313, "mean_absolute_difference_as_percent_of_the_mean_size": 16.9, "mean_absolute_difference_in_changes_between_members_as_percent_of_their_mean_size": 15.4}}}]}